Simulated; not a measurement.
{"material": "amorphous Mg₀.₅P₀.₅O₁.₀₇N₀.₄₆ on GaN", "family": "amorphous insulators on GaN and silicon carbide", "design": {"channel": "GaN", "host": "P", "guest": "Mg", "share": 0.5, "nitrogen": 0.3}, "what": "one cell of amorphous Mg₀.₅P₀.₅O₁.₀₇N₀.₄₆", "formula": "Mg24N22O51P24", "method": "Quenched from the melt with the learned potential PET-MAD, which also gave the vibrations, and relaxed with its cell in r²SCAN (our DFT code). The gap with vibrations is from one snapshot, so its difference from the gap at rest is noisy. A gap is at Γ. It passes over one filled level for every 20 anions, and up to as many empty ones that are spread over fewer than ten atoms. The optical permittivity is from r²SCAN in VASP.", "check_against_measurements": {"summary": "Barriers for holes were compared with 18 photoemission values from three groups, mostly of simple oxides on GaN. A change of insulator within one group's values was 0.63 eV off, against 1.03 eV for predicting no change, but among the metal oxides alone it was hardly better than predicting no change. Barriers for electrons failed the same check (1.6 eV off, no better than no change), and oxynitrides, the interface's own dipole and the other properties are unchecked.", "properties": {"barrier for holes": {"bar": "missed, with an error in a change of 0.63 eV, where 0.5 was allowed and predicting no change gives 1.03", "least_change_taken_as_resolved": "0.65 eV"}}, "failed": {"barrier for electrons": "an error in a change of 1.63 eV, against a bar of 0.50 and 1.60 for predicting no change"}}, "known_limit": "Against 12 measured cases on GaN and SiC, ten of this method's conduction edges were within about 0.8 eV, as often high as low. MgO's was about 3 eV too low, and that of an oxide of Al and Ti 1.5 eV too high. So a change in the barrier for electrons between insulators was no better than predicting none.", "caveats": ["By our own rule, a cell is partly crystallised if its cations' strongest Bragg peak is over half a perfect crystal's. Glassy ones have 0.15 to 0.4 of it, and some lie between.", "The hybrid's gaps of these glasses can miss those of real films by about 2 eV either way. Silica's is 9.9 eV against a measured 8.9 (Afanas'ev and Stesmans, 2000), and MgO's barriers on GaN are 2.3 eV for holes and 0.1 for electrons, against a measured 1.2 and 2.8 (Supardan and colleagues, 2019)."], "quench_ps": 14.1, "partly_crystallised": false, "density_g_cm3": 2.662, "optical_permittivity_zz": 2.699, "gap_ev": {"r2scan": 4.088, "hse06": 5.067, "dielectric_dependent_pbe0": 6.947, "dielectric_dependent_pbe0_with_vibrations": 6.717}, "cations": {"Mg": {"anions_around": 4.792, "median_bond_angstrom": 2.083}, "P": {"anions_around": 3.958, "median_bond_angstrom": 1.579}}, "largest_force_left_ev_angstrom": 0.037, "structure_from_learned_potential": {"lattice_angstrom": [[11.512, 0.0, 0.0], [0.0, 11.512, 0.0], [0.0, 0.0, 11.512]], "sites_fractional": [["Mg", 0.4204, 0.6947, 0.8966], ["Mg", 0.5572, 0.0904, 0.3299], ["N", 0.4656, 0.3284, 0.0801], ["Mg", 0.7769, 0.8544, 0.0887], ["N", 0.9363, 0.8454, 0.1698], ["N", 0.1994, 0.88, 0.8582], ["N", 0.6289, 0.6747, 0.5945], ["P", 0.8858, 0.3752, 0.1305], ["P", 0.8993, 0.4848, 0.9568], ["O", 0.1685, 0.5255, 0.1932], ["P", 0.645, 0.2564, 0.6891], ["N", 0.7463, 0.7343, 0.7906], ["Mg", 0.6069, 0.2401, 0.0149], ["N", 0.4114, 0.1796, 0.2509], ["N", 0.861, 0.6418, 0.6016], ["O", 0.4009, 0.1439, 0.6796], ["Mg", 0.355, 0.8793, 0.7394], ["P", 0.4604, 0.636, 0.1489], ["O", 0.6668, 0.9443, 0.378], ["P", 0.8329, 0.5751, 0.475], ["O", 0.6599, 0.9489, 0.0243], ["O", 0.5668, 0.1037, 0.9189], ["O", 0.016, 0.2464, 0.812], ["O", 0.3703, 0.7068, 0.7152], ["P", 0.7061, 0.6498, 0.8982], ["P", 0.2993, 0.5254, 0.2083], ["N", 0.3654, 0.6382, 0.259], ["O", 0.4568, 0.7444, 0.0738], ["Mg", 0.2113, 0.0225, 0.9736], ["O", 0.7762, 0.1287, 0.9611], ["O", 0.6866, 0.7958, 0.2202], ["Mg", 0.8632, 0.2353, 0.8633], ["Mg", 0.7904, 0.8559, 0.4504], ["O", 0.0648, 0.9929, 0.0568], ["O", 0.1361, 0.2079, 0.6308], ["Mg", 0.3997, 0.333, 0.7291], ["O", 0.6526, 0.1684, 0.1659], ["N", 0.3314, 0.4002, 0.2685], ["P", 0.4504, 0.3165, 0.2275], ["P", 0.3723, 0.4077, 0.0132], ["O", 0.3523, 0.0516, 0.0656], ["O", 0.5798, 0.6191, 0.8854], ["O", 0.9349, 0.8247, 0.3932], ["Mg", 0.046, 0.6379, 0.1497], ["N", 0.1766, 0.0933, 0.8207], ["Mg", 0.021, 0.1023, 0.196], ["O", 0.2117, 0.0915, 0.4236], ["P", 0.4936, 0.0754, 0.6144], ["O", 0.3923, 0.432, 0.8865], ["O", 0.0588, 0.7227, 0.7896], ["N", 0.9012, 0.5221, 0.1056], ["N", 0.0432, 0.4671, 0.5808], ["O", 0.4957, 0.947, 0.6498], ["P", 0.0006, 0.8738, 0.0473], ["N", 0.08, 0.9648, 0.3046], ["Mg", 0.0004, 0.5807, 0.7118], ["O", 0.7717, 0.4618, 0.5106], ["O", 0.4666, 0.8591, 0.8713], ["O", 0.2437, 0.3743, 0.0302], ["Mg", 0.1874, 0.4728, 0.8771], ["Mg", 0.3536, 0.739, 0.405], ["Mg", 0.3893, 0.4533, 0.4474], ["P", 0.2052, 0.9759, 0.3645], ["O", 0.613, 0.3254, 0.5793], ["P", 0.5989, 0.8546, 0.3029], ["Mg", 0.8719, 0.8856, 0.7895], ["O", 0.6173, 0.1235, 0.6537], ["O", 0.3238, 0.6098, 0.5225], ["O", 0.5139, 0.9295, 0.2339], ["O", 0.2387, 0.6592, 0.9077], ["N", 0.7849, 0.3455, 0.2229], ["O", 0.2192, 0.3165, 0.7888], ["O", 0.4419, 0.5053, 0.6737], ["N", 0.9397, 0.5459, 0.3878], ["O", 0.9996, 0.3086, 0.1574], ["N", 0.0065, 0.504, 0.8795], ["O", 0.2242, 0.9525, 0.6526], ["N", 0.3721, 0.5371, 0.0827], ["O", 0.721, 0.9769, 0.8171], ["P", 0.143, 0.7519, 0.8881], ["P", 0.6091, 0.6484, 0.447], ["N", 0.0798, 0.763, 0.0156], ["P", 0.3154, 0.1046, 0.1848], ["P", 0.1438, 0.9697, 0.7563], ["P", 0.0151, 0.8401, 0.2914], ["O", 0.7806, 0.5342, 0.8893], ["O", 0.5773, 0.5845, 0.1731], ["P", 0.0305, 0.4631, 0.4496], ["P", 0.6828, 0.0406, 0.9285], ["O", 0.097, 0.7377, 0.2774], ["O", 0.2323, 0.5334, 0.7068], ["O", 0.8988, 0.8888, 0.9612], ["O", 0.5645, 0.3016, 0.7839], ["O", 0.6931, 0.2065, 0.3677], ["O", 0.0145, 0.9579, 0.7341], ["O", 0.2545, 0.8709, 0.4244], ["O", 0.101, 0.3836, 0.3741], ["O", 0.7732, 0.8493, 0.6194], ["Mg", 0.1588, 0.3417, 0.2064], ["Mg", 0.4868, 0.9201, 0.0378], ["O", 0.7699, 0.2576, 0.7247], ["N", 0.7446, 0.6561, 0.3953], ["P", 0.7517, 0.7177, 0.6485], ["N", 0.5376, 0.7579, 0.3871], ["Mg", 0.6624, 0.3731, 0.4097], ["O", 0.8571, 0.1265, 0.2379], ["Mg", 0.286, 0.1697, 0.5464], ["Mg", 0.1843, 0.3806, 0.6188], ["P", 0.3412, 0.5918, 0.6556], ["Mg", 0.6001, 0.495, 0.6129], ["N", 0.5517, 0.5239, 0.4379], ["N", 0.8511, 0.3543, 0.9924], ["O", 0.1969, 0.1676, 0.1711], ["O", 0.4752, 0.0919, 0.4852], ["O", 0.7404, 0.7018, 0.0151], ["Mg", 0.6, 0.8684, 0.7637], ["P", 0.1324, 0.2126, 0.7645], ["O", 0.2941, 0.9893, 0.2542], ["P", 0.7533, 0.2081, 0.2459], ["Mg", 0.74, 0.6272, 0.1953], ["O", 0.3316, 0.3362, 0.5543]]}, "structure_after_r2scan": {"lattice_angstrom": [[11.516, 0.282, 0.361], [0.282, 11.295, -0.205], [0.361, -0.205, 11.774]], "sites_fractional": [["Mg", 0.4172, 0.6847, 0.8802], ["Mg", 0.5416, 0.0694, 0.3409], ["N", 0.431, 0.3053, 0.0436], ["Mg", 0.7608, 0.8399, 0.1044], ["N", 0.9227, 0.8875, 0.1871], ["N", 0.2041, 0.8869, 0.863], ["N", 0.6452, 0.6374, 0.6079], ["P", 0.8931, 0.379, 0.1296], ["P", 0.915, 0.4835, 0.9604], ["O", 0.1933, 0.5113, 0.2356], ["P", 0.6546, 0.2572, 0.7013], ["N", 0.7695, 0.71, 0.7856], ["Mg", 0.5766, 0.2411, 0.9505], ["N", 0.4324, 0.1558, 0.2198], ["N", 0.8821, 0.643, 0.5893], ["O", 0.4045, 0.1553, 0.6914], ["Mg", 0.3648, 0.8799, 0.7397], ["P", 0.4613, 0.6308, 0.1301], ["O", 0.6694, 0.9369, 0.3766], ["P", 0.8618, 0.5724, 0.4663], ["O", 0.6507, 0.9611, 0.0444], ["O", 0.5546, 0.0735, 0.9025], ["O", 0.0087, 0.2538, 0.7969], ["O", 0.3662, 0.7073, 0.7069], ["P", 0.709, 0.6439, 0.8929], ["P", 0.3243, 0.5162, 0.2198], ["N", 0.3844, 0.637, 0.2559], ["O", 0.4492, 0.7366, 0.0556], ["Mg", 0.1987, 0.0393, 0.9812], ["O", 0.7375, 0.1477, 0.9606], ["O", 0.6673, 0.7665, 0.232], ["Mg", 0.8675, 0.2214, 0.8733], ["Mg", 0.7837, 0.8444, 0.4576], ["O", 0.0421, 0.0173, 0.0549], ["O", 0.1494, 0.2026, 0.6308], ["Mg", 0.3876, 0.3328, 0.724], ["O", 0.5981, 0.2808, 0.1554], ["N", 0.3879, 0.3905, 0.2612], ["P", 0.4549, 0.2879, 0.1766], ["P", 0.3465, 0.4114, 0.0028], ["O", 0.3589, 0.0257, 0.0473], ["O", 0.5929, 0.5925, 0.857], ["O", 0.9338, 0.859, 0.4051], ["Mg", 0.0412, 0.6141, 0.2099], ["N", 0.178, 0.104, 0.8261], ["Mg", 0.9659, 0.103, 0.1982], ["O", 0.2298, 0.1055, 0.4069], ["P", 0.4979, 0.0822, 0.6214], ["O", 0.3728, 0.4433, 0.8805], ["O", 0.0501, 0.7381, 0.8096], ["N", 0.9331, 0.5162, 0.1047], ["N", 0.0595, 0.4695, 0.5626], ["O", 0.5063, 0.9539, 0.6537], ["P", 0.9899, 0.8908, 0.0606], ["N", 0.0744, 0.9935, 0.3053], ["Mg", 0.0175, 0.5893, 0.7041], ["O", 0.8247, 0.4472, 0.4896], ["O", 0.4832, 0.8382, 0.8502], ["O", 0.2175, 0.3914, 0.0262], ["Mg", 0.1797, 0.4893, 0.8699], ["Mg", 0.364, 0.7493, 0.4027], ["Mg", 0.4183, 0.444, 0.4525], ["P", 0.2032, 0.9889, 0.3523], ["O", 0.6395, 0.3502, 0.6119], ["P", 0.5941, 0.8361, 0.3287], ["Mg", 0.9015, 0.8592, 0.816], ["O", 0.6225, 0.133, 0.6448], ["O", 0.3332, 0.6073, 0.5151], ["O", 0.4893, 0.9051, 0.2875], ["O", 0.2347, 0.662, 0.9039], ["N", 0.776, 0.3843, 0.2213], ["O", 0.2122, 0.327, 0.7821], ["O", 0.4312, 0.4988, 0.6678], ["N", 0.9754, 0.5522, 0.3737], ["O", 0.9861, 0.29, 0.1745], ["N", 0.0053, 0.5107, 0.8658], ["O", 0.2331, 0.9529, 0.6593], ["N", 0.3664, 0.5303, 0.0836], ["O", 0.7391, 0.9592, 0.8364], ["P", 0.1403, 0.7646, 0.8999], ["P", 0.6254, 0.6327, 0.4677], ["N", 0.0813, 0.7832, 0.0276], ["P", 0.3259, 0.0893, 0.1635], ["P", 0.1496, 0.9753, 0.7652], ["P", 0.0076, 0.869, 0.2963], ["O", 0.7831, 0.5301, 0.924], ["O", 0.5789, 0.5688, 0.1334], ["P", 0.0529, 0.4539, 0.4355], ["P", 0.6765, 0.0321, 0.9364], ["O", 0.0888, 0.7608, 0.2705], ["O", 0.2196, 0.5462, 0.6954], ["O", 0.8866, 0.8887, 0.983], ["O", 0.5611, 0.3027, 0.7951], ["O", 0.6497, 0.2412, 0.3501], ["O", 0.0199, 0.9658, 0.7516], ["O", 0.2447, 0.8787, 0.4093], ["O", 0.1079, 0.3524, 0.3631], ["O", 0.7458, 0.8351, 0.6209], ["Mg", 0.1499, 0.332, 0.1935], ["Mg", 0.4884, 0.9048, 0.0037], ["O", 0.7725, 0.2404, 0.7423], ["N", 0.76, 0.6519, 0.4065], ["P", 0.7618, 0.7006, 0.6491], ["N", 0.5486, 0.75, 0.4287], ["Mg", 0.6885, 0.3739, 0.4539], ["O", 0.7888, 0.1535, 0.1943], ["Mg", 0.2963, 0.1613, 0.5398], ["Mg", 0.1882, 0.3759, 0.6131], ["P", 0.3337, 0.5945, 0.6455], ["Mg", 0.5898, 0.5063, 0.7055], ["N", 0.5805, 0.512, 0.4183], ["N", 0.8749, 0.3487, 0.9963], ["O", 0.2211, 0.1729, 0.1445], ["O", 0.474, 0.0954, 0.4967], ["O", 0.6991, 0.7275, 0.9937], ["Mg", 0.6198, 0.8766, 0.7524], ["P", 0.1324, 0.2182, 0.7614], ["O", 0.2888, 0.9836, 0.2347], ["P", 0.712, 0.2605, 0.2325], ["Mg", 0.6895, 0.5661, 0.2522], ["O", 0.3413, 0.3302, 0.5485]]}, "run_times": ["r²SCAN and HSE06 on the channel's crystal in our DFT code (4 atoms): 11 s on 16 vCPUs (Intel Xeon).", "melt, quench and vibrations of the glass with PET-MAD, 6 runs (121 atoms): 2,279 to 2,844 s each on 4 vCPUs (AMD EPYC).", "r²SCAN relaxation of the glass in our DFT code, 5 runs (121 atoms): 239 to 877 s each on 16 vCPUs (Intel Xeon).", "levels of the glass in our DFT code, once with HSE06 and twice with dielectric-dependent PBE0, 5 runs (121 atoms): 383 to 745 s each on 16 vCPUs (Intel Xeon).", "r²SCAN relaxation of the glass in our DFT code, with no result: 961 s on 16 vCPUs (Intel Xeon).", "melt and quench of the insulator on the channel with PET-MAD, 10 runs (307 atoms): 834 to 2,052 s each on 16 vCPUs (AMD EPYC, Intel Xeon).", "r²SCAN relaxation of the stack in our DFT code, 10 runs (397 atoms): 475 to 2,145 s each on 16 vCPUs (Intel Xeon)."]}